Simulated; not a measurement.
{"material": "amorphous SiO₂/largely crystalline HfO₂ with an oxide layer of 50% In and 50% Nd", "family": "dipole layers between amorphous silica and largely crystalline hafnia", "design": {"dopant": "Nd", "codopant": "In", "share": 50}, "added_cations_1e14_per_cm2": {"In": 3.63, "Nd": 3.63}, "method": "Learned potentials made this structure. NEP89 quenched the two films, and PET-MAD relaxed them, and then, with every mass set to 25 u, melted the middle of the stack at 5000 K, held it at 3200 K for 4.5 ps, cooled it to 1400 K in 9 ps and then to 100 K, and relaxed it. r²SCAN in our DFT code at 500 eV (PAW, Γ point, dipole correction) then relaxed it for up to 12 steps, towards 0.12 eV/Å. Atoms tagged 0 stayed where the potentials put them, and those tagged 2 moved as one body. The undoped stacks' and crystalline oxides' values were calculated beforehand in our DFT code, with the same PAW files. A threshold shift is the vacuum step of a blank, which is the same stack with a layer of HfO₂, less this stack's. The learned potential is poor for open 4f shells, so it melted La in place of Nd, and only the DFT relaxation tells the two apart. There Nd is trivalent, with its 4f electrons held in the core, so their levels are left out of the gap.", "check_against_measurements": "This method missed its check: for six elements, differences between mean shifts were 0.32 V off, where 0.25 was allowed and predicting no change gives 0.44. That supports a large change's direction, and not its size. The other quantities are unchecked. No measured shift was compared for In. No measured shift was compared for Nd.", "limits": "There is no silicon channel, gate metal or fixed charge, and the layer was put at the interface by hand. The potentials have no explicit long-range electrostatics. PET-MAD's energies favour large dipoles more than r²SCAN's do, so it probably exaggerates differences between layers. The slab's free faces can set its gap. The melt's height is fixed by an assumed volume for each oxide, which the added thickness mostly repeats.", "note": "This is one small glass. Its step scatters from glass to glass by 0.6 to 1.2 V, depending on the layer, so only the mean of many is a prediction. A state's shares are as our DFT code divides it among the atoms, and another division would give other shares.", "caution": "Some of these results are doubtful; see the notes after them.", "zero_of_the_shifts": "The blank only adds HfO₂ to HfO₂, which should shift nothing, yet its vacuum step lies 0.26 ± 0.05 V from that of the stack with no layer, for an unknown cause. So the zero of these shifts is unsure by about that much, and those from the blank were mostly more negative than the measured ones.", "threshold_shift_of_all_cells_V": {"mean": -0.443, "standard_error": 0.072, "cells": 127, "mean_from_the_stack_with_no_layer": -0.181}, "r2SCAN": {"vacuum_step_hafnia_less_silica_eV": -0.784, "slab_gap_eV": 3.15, "highest_filled_state_shares": {"Si": 0.0, "O": 0.95, "Hf": 0.05, "Nd": 0.0, "In": 0.0}, "lowest_empty_state_shares": {"Si": 0.02, "O": 0.57, "Hf": 0.06, "Nd": 0.02, "In": 0.32}, "threshold_shift_V": -0.744, "largest_force_left_eV_per_angstrom": 0.061, "dopants": {"In": {"effective_coordination_number": 3.83, "oxygen_bond_angstrom": 2.055, "share_of_its_oxygens_on_Si": 0.33, "share_of_its_oxygens_on_Hf": 0.67}, "Nd": {"effective_coordination_number": 5.4, "oxygen_bond_angstrom": 2.4, "share_of_its_oxygens_on_Si": 0.25, "share_of_its_oxygens_on_Hf": 0.8}}, "Si_O_Si_bridges": 42, "oxygens_on_one_Si": 12, "O_O_bonds": 0}, "structure_from_the_learned_potentials": {"cell_angstrom": [10.5, 10.5, 29.0], "elements": "Si O O O O O O O O O Si O Si O O Si Si Si O O O O Si O O O O O Si O O Si O O O Si Si O O O O O O O O Si O Si O O Si Si Si O Si Si Si Si O O Si O O Si O O O Si O O Si O O O Hf Hf Hf O O Hf Hf O O O O Hf O O O Hf O O Hf O O O Hf O O Hf Hf Hf O Hf O O O O Hf O Hf O O O Hf Hf O O O O Hf O Hf O Hf O O O O Hf O O O O O O O Hf O O O O Hf Hf O Nd O O O O Nd In In O Nd O In Nd O O O O In O", "tags": "10111111100010110000100100100100111111000100100010111111100011001100011121121111111122221112121212122121122122222111212221212212122211211121122211111111111111111111", "positions_angstrom": [[6.051, 4.051, 11.285], [1.604, 3.578, 8.504], [8.866, 1.686, 9.549], [9.88, 3.986, 9.91], [7.706, 8.072, 11.721], [8.252, 9.67, 9.68], [9.307, 9.508, 17.162], [5.073, 4.422, 10.097], [5.759, 9.403, 10.421], [5.848, 6.997, 8.867], [1.526, 3.075, 6.971], [8.261, 9.441, 5.24], [8.692, 3.033, 10.418], [1.726, 1.472, 6.906], [8.433, 5.604, 12.347], [0.993, 0.727, 11.337], [8.939, 3.014, 5.886], [4.393, 4.19, 6.913], [9.164, 0.213, 7.363], [5.529, 4.785, 5.855], [4.246, 0.968, 10.554], [5.599, 0.946, 6.069], [9.341, 0.075, 5.746], [7.458, 0.127, 12.043], [7.541, 5.536, 7.424], [2.897, 3.779, 6.308], [5.909, 2.53, 11.825], [0.413, 10.182, 5.484], [8.28, 0.438, 8.684], [2.106, 7.224, 12.132], [4.138, 5.215, 8.146], [7.196, 8.347, 5.872], [1.48, 5.049, 10.786], [10.216, 7.15, 11.47], [0.816, 10.255, 10.044], [8.679, 1.029, 12.63], [1.674, 9.09, 9.286], [5.741, 5.122, 12.461], [1.435, 9.415, 7.724], [3.192, 10.084, 5.835], [8.231, 4.339, 5.183], [1.122, 2.332, 10.897], [5.116, 2.912, 7.609], [6.744, 0.899, 8.398], [8.338, 6.658, 9.671], [7.1, 5.345, 5.865], [7.702, 2.66, 6.91], [7.386, 6.855, 8.368], [3.152, 9.194, 9.914], [7.171, 6.848, 5.184], [0.961, 3.703, 9.981], [4.775, 5.874, 9.433], [4.48, 1.75, 11.971], [7.42, 3.978, 10.393], [4.471, 10.08, 9.706], [8.629, 6.784, 11.29], [7.278, 9.421, 10.958], [1.708, 10.411, 6.467], [7.702, 8.119, 7.402], [9.097, 1.572, 5.094], [5.882, 4.758, 16.258], [7.34, 5.367, 15.858], [4.488, 10.1, 8.064], [6.295, 1.896, 7.207], [1.275, 7.529, 9.526], [2.088, 0.209, 12.366], [5.653, 8.899, 5.89], [4.717, 10.113, 6.455], [10.487, 3.394, 6.397], [8.524, 1.26, 14.206], [1.19, 6.694, 10.921], [3.934, 6.615, 10.552], [4.752, 6.012, 23.905], [0.723, 5.709, 20.237], [4.076, 6.371, 12.528], [6.191, 9.515, 22.379], [10.21, 1.892, 18.636], [9.258, 0.203, 19.414], [4.205, 0.124, 15.943], [7.398, 1.012, 19.779], [10.345, 8.991, 18.926], [6.454, 9.609, 20.214], [3.643, 5.423, 19.537], [2.87, 5.456, 13.92], [2.31, 6.014, 23.854], [0.94, 2.514, 22.373], [10.003, 9.514, 23.905], [5.076, 0.765, 22.087], [5.865, 4.233, 17.805], [5.602, 9.835, 17.411], [0.061, 3.589, 14.136], [10.325, 7.764, 22.091], [2.329, 9.77, 16.818], [5.077, 7.763, 22.092], [2.043, 4.964, 17.251], [10.326, 4.265, 22.089], [9.634, 0.196, 15.61], [2.31, 2.514, 23.847], [3.749, 10.133, 18.46], [8.857, 4.263, 23.482], [6.194, 2.514, 22.384], [1.982, 4.423, 19.355], [10.003, 6.014, 23.905], [7.041, 7.742, 19.733], [1.184, 9.722, 20.259], [5.076, 4.263, 22.091], [2.352, 0.762, 21.892], [1.098, 0.016, 15.396], [0.942, 6.015, 22.379], [2.31, 9.518, 23.852], [3.604, 4.262, 23.48], [7.561, 2.517, 23.861], [7.604, 4.26, 21.898], [9.532, 8.951, 14.543], [5.09, 4.128, 19.577], [0.54, 3.928, 16.225], [7.604, 0.769, 21.898], [3.475, 2.736, 19.378], [7.603, 7.764, 21.897], [4.751, 9.513, 23.903], [3.604, 0.762, 23.477], [6.097, 2.484, 20.325], [6.191, 6.013, 22.381], [6.596, 9.331, 15.659], [3.605, 7.762, 23.481], [7.561, 9.517, 23.852], [6.683, 0.798, 17.94], [2.354, 4.266, 21.893], [8.935, 7.474, 19.17], [8.856, 7.763, 23.481], [10.005, 2.512, 23.902], [10.325, 0.763, 22.087], [9.962, 5.518, 15.83], [6.373, 8.046, 17.927], [4.752, 2.511, 23.906], [9.926, 2.084, 16.609], [2.706, 8.267, 15.44], [2.575, 0.832, 19.744], [7.561, 6.015, 23.854], [1.271, 8.383, 17.734], [6.454, 5.871, 20.198], [2.354, 7.764, 21.897], [0.941, 9.514, 22.377], [8.857, 0.763, 23.482], [4.707, 8.033, 13.161], [1.164, 8.886, 13.536], [8.747, 2.541, 11.988], [3.449, 2.921, 12.345], [4.876, 5.973, 16.009], [2.341, 2.937, 15.354], [9.053, 4.906, 19.887], [4.182, 2.122, 15.125], [5.197, 9.592, 14.233], [8.582, 2.678, 19.512], [8.402, 7.508, 16.081], [5.734, 3.424, 15.288], [1.912, 3.656, 13.378], [8.329, 4.162, 14.057], [1.363, 0.698, 18.106], [10.108, 0.39, 12.202], [1.065, 2.396, 20.168], [4.688, 0.903, 13.377], [2.908, 6.264, 15.922], [0.104, 3.895, 18.297]]}, "structure_after_r2SCAN": {"cell_angstrom": [10.5, 10.5, 29.0], "elements": "Si O O O O O O O O O Si O Si O O Si Si Si O O O O Si O O O O O Si O O Si O O O Si Si O O O O O O O O Si O Si O O Si Si Si O Si Si Si Si O O Si O O Si O O O Si O O Si O O O Hf Hf Hf O O Hf Hf O O O O Hf O O O Hf O O Hf O O O Hf O O Hf Hf Hf O Hf O O O O Hf O Hf O O O Hf Hf O O O O Hf O Hf O Hf O O O O Hf O O O O O O O Hf O O O O Hf Hf O Nd O O O O Nd In In O Nd O In Nd O O O O In O", "tags": "10111111100010110000100100100100111111000100100010111111100011001100011121121111111122221112121212122121122122222111212221212212122211211121122211111111111111111111", "positions_angstrom": [[6.09, 4.092, 11.249], [1.604, 3.578, 8.504], [8.87, 1.702, 9.527], [9.887, 4.011, 9.884], [7.732, 8.068, 11.705], [8.264, 9.682, 9.69], [9.486, 9.45, 17.068], [5.078, 4.432, 10.082], [5.77, 9.4, 10.425], [5.848, 6.997, 8.867], [1.526, 3.075, 6.971], [8.261, 9.441, 5.24], [8.695, 3.058, 10.384], [1.726, 1.472, 6.906], [8.494, 5.588, 12.286], [0.98, 0.758, 11.309], [8.939, 3.014, 5.886], [4.393, 4.19, 6.913], [9.164, 0.213, 7.363], [5.529, 4.785, 5.855], [4.307, 1.006, 10.485], [5.599, 0.946, 6.069], [9.341, 0.075, 5.746], [7.455, 0.121, 12.07], [7.541, 5.536, 7.424], [2.897, 3.779, 6.308], [5.957, 2.572, 11.787], [0.413, 10.182, 5.484], [8.28, 0.438, 8.684], [2.134, 7.26, 12.15], [4.138, 5.215, 8.146], [7.196, 8.347, 5.872], [1.481, 5.075, 10.785], [10.247, 7.197, 11.454], [0.806, 10.272, 10.026], [8.677, 1.065, 12.614], [1.683, 9.11, 9.287], [5.793, 5.183, 12.402], [1.435, 9.415, 7.724], [3.192, 10.084, 5.835], [8.231, 4.339, 5.183], [1.101, 2.353, 10.875], [5.116, 2.912, 7.609], [6.744, 0.899, 8.398], [8.363, 6.675, 9.65], [7.1, 5.345, 5.865], [7.702, 2.66, 6.91], [7.386, 6.855, 8.368], [3.154, 9.236, 9.929], [7.171, 6.848, 5.184], [0.963, 3.731, 9.976], [4.774, 5.878, 9.426], [4.514, 1.816, 11.886], [7.43, 4.009, 10.316], [4.492, 10.088, 9.701], [8.67, 6.796, 11.265], [7.29, 9.422, 10.962], [1.708, 10.411, 6.467], [7.702, 8.119, 7.402], [9.097, 1.572, 5.094], [5.992, 4.874, 16.119], [7.389, 5.527, 15.605], [4.488, 10.1, 8.064], [6.295, 1.896, 7.207], [1.31, 7.545, 9.527], [2.091, 0.26, 12.325], [5.653, 8.899, 5.89], [4.717, 10.113, 6.455], [10.487, 3.394, 6.397], [8.558, 1.308, 14.193], [1.227, 6.724, 10.932], [3.917, 6.628, 10.523], [5.017, 6.064, 23.74], [0.969, 5.769, 20.085], [4.143, 6.433, 12.497], [6.456, 9.567, 22.213], [10.453, 1.917, 18.561], [9.491, 0.21, 19.252], [4.39, 0.16, 15.838], [7.637, 1.047, 19.619], [10.562, 8.963, 18.8], [6.695, 9.642, 20.044], [3.88, 5.463, 19.351], [2.974, 5.464, 13.869], [2.575, 6.066, 23.689], [1.205, 2.566, 22.208], [10.268, 9.566, 23.74], [5.341, 0.817, 21.922], [6.124, 4.311, 17.65], [5.82, 9.862, 17.295], [0.164, 3.546, 14.067], [10.59, 7.816, 21.925], [2.506, 9.85, 16.663], [5.342, 7.815, 21.926], [2.15, 5.032, 17.116], [10.591, 4.317, 21.924], [9.725, 0.216, 15.553], [2.575, 2.566, 23.681], [3.978, 10.15, 18.326], [9.122, 4.314, 23.317], [6.459, 2.566, 22.218], [2.212, 4.478, 19.202], [10.268, 6.065, 23.74], [7.289, 7.764, 19.577], [1.416, 9.783, 20.088], [5.341, 4.314, 21.926], [2.617, 0.813, 21.726], [1.179, 0.052, 15.305], [1.206, 6.067, 22.214], [2.575, 9.569, 23.686], [3.869, 4.313, 23.314], [7.826, 2.568, 23.696], [7.869, 4.311, 21.733], [9.612, 8.996, 14.444], [5.326, 4.168, 19.41], [0.655, 3.944, 16.132], [7.869, 0.821, 21.733], [3.722, 2.787, 19.189], [7.868, 7.815, 21.732], [5.016, 9.565, 23.737], [3.869, 0.814, 23.311], [6.334, 2.518, 20.156], [6.456, 6.064, 22.216], [6.76, 9.384, 15.508], [3.87, 7.814, 23.315], [7.826, 9.569, 23.686], [6.92, 0.826, 17.772], [2.619, 4.317, 21.727], [9.174, 7.421, 19.065], [9.12, 7.815, 23.316], [10.27, 2.564, 23.737], [10.59, 0.815, 21.922], [10.003, 5.48, 15.713], [6.694, 8.085, 17.742], [5.017, 2.563, 23.74], [10.074, 2.081, 16.552], [2.774, 8.346, 15.24], [2.833, 0.875, 19.586], [7.826, 6.067, 23.688], [1.515, 8.433, 17.611], [6.718, 5.898, 20.029], [2.618, 7.815, 21.731], [1.206, 9.566, 22.212], [9.122, 0.815, 23.316], [4.859, 8.069, 13.095], [1.222, 8.965, 13.484], [8.721, 2.575, 11.963], [3.462, 2.991, 12.139], [4.935, 6.064, 16.011], [2.456, 2.947, 15.283], [9.308, 4.932, 19.794], [4.32, 2.183, 15.085], [5.356, 9.687, 14.079], [8.838, 2.696, 19.462], [8.447, 7.593, 15.933], [5.83, 3.532, 15.163], [2.009, 3.669, 13.311], [8.476, 4.215, 14.027], [1.628, 0.79, 17.947], [10.097, 0.42, 12.167], [1.335, 2.446, 20.035], [4.69, 0.985, 13.302], [2.978, 6.366, 15.811], [0.283, 3.925, 18.21]]}, "notes_on_the_results": {"known_limit": "Where our DFT code holds a lanthanide's 4f shell in the core, it uses pslibrary's PAW files with an added f projector. That projector was set by agreement with VASP, so a repeat in VASP isn't wholly independent. "}, "run_times": ["melt and quench of 2 cells with the learned potential PET-MAD, 64 runs (164 atoms): 2,757 to 4,960 s each on 4 vCPUs (AMD EPYC, Intel Xeon).", "r²SCAN relaxation in our DFT code, 127 runs (164 atoms): 118 to 1,465 s each on 16 vCPUs (AMD EPYC, Intel Xeon).", "HSE06 single point in our DFT code, 4 runs (164 atoms): 840 to 1,235 s each on 16 vCPUs (Intel Xeon)."]}